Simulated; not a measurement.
{"formula": "Ba2Pt4InGa3", "space_group": "P-4m2", "property": "orbital make-up of the electronic states", "method": {"name": "r²SCAN, with Löwdin's projections of the states", "program": "our DFT code", "known_error": "In our tests on 61 crystals, our DFT code and VASP agreed within 0.05 eV on a centre and 1 point on a share nine times in ten, but another choice of orbitals often changes a share by 10 to 60% of itself, and typically moves a centre by 0.1 eV, or by 0.3 for an early metal's d and 0.7 for a metal's p."}, "notes": ["Our DFT code projects the states on free atoms' orbitals, made orthogonal by Löwdin's method, and our own script averages over energy, so counts and shares are approximate.", "A shell's centre is the mean energy of the middle 80% of its filled states, over all its element's atoms, and its marks are the means around their 10% and 90% points. Its count includes its share of the bonds, so a formally empty shell has one too.", "Energies are from the Fermi level, and states are counted down to −12 eV, or −17 for Ba 5p, In 5s, In 5p, Ga 4s and Ga 4p. A shell may have gaps between its marks, so its centre is a mean and needn't be a level. Weight in a distant band can pull a mark far out, and the centre too.", "Densities of states are of both spins, and are converged to about 5%, except beside narrow peaks and in dips. Those at the Fermi level are averaged over about 0.1 eV, so beside a steep edge they take in its tail.", "The rest of the states lies in shells that aren't named, such as most elements' outer s, or in no orbital, as between the atoms. Most metals' empty p shells aren't projected on, so their neighbours' counts and shares take in part of that weight.", "The empty d shell of Ba is projected on for the shares, and not for the counts.", "The d shell of Ba is wide enough to take in part of the neighbours' states, so its weight at the Fermi level can be too high.", "These states are calculated without spin–orbit coupling, which would split Ba 5p, In 5p and Pt 5d."], "values": {"filled_shells": {"Ba 5p": {"electrons_per_atom": 5.9, "centre_eV": -13.33, "lower_mark_eV": -13.5, "upper_mark_eV": -12.0}, "Pt 5d": {"electrons_per_atom": 9.1, "centre_eV": -3.22, "lower_mark_eV": -4.6, "upper_mark_eV": -2.0}, "In 5s": {"electrons_per_atom": 1.3, "centre_eV": -5.63, "lower_mark_eV": -8.4, "upper_mark_eV": -1.2}, "In 5p": {"electrons_per_atom": 2.0, "centre_eV": -3.51, "lower_mark_eV": -8.6, "upper_mark_eV": -0.3}, "Ga 4s": {"electrons_per_atom": 1.4, "centre_eV": -6.46, "lower_mark_eV": -8.4, "upper_mark_eV": -1.3}, "Ga 4p": {"electrons_per_atom": 2.2, "centre_eV": -3.24, "lower_mark_eV": -7.3, "upper_mark_eV": -0.4}}, "states_at_the_fermi_level_per_eV_per_atom": 0.48, "mean_states_per_eV_per_atom_in_ranges_from_the_fermi_level": {"−1.5 to 0 eV": 0.38, "−0.3 to 0 eV": 0.51, "0 to 0.3 eV": 0.48, "0 to 1.5 eV": 0.48}, "shares_at_the_fermi_level_percent": {"Ga 4p": 28, "Pt 5d": 25, "Ba 5d": 17, "In 5p": 12, "Ga 4s": 6, "In 5s": 2, "the rest": 10}, "states_at_the_fermi_level_per_eV_per_atom_of_its_element": {"Ba 5d": 0.42, "Pt 5d": 0.3, "In 5s": 0.076, "In 5p": 0.6, "Ga 4s": 0.094, "Ga 4p": 0.44}}, "structure": {"cell": {"a": 4.551, "c": 10.526}, "sites": [["Ba", "2g", 0, 0.5, 0.2403], ["Pt", "1a", 0, 0, 0], ["Pt", "1b", 0.5, 0.5, 0], ["Pt", "2g", 0, 0.5, 0.6383], ["In", "1c", 0.5, 0.5, 0.5], ["Ga", "1d", 0, 0, 0.5], ["Ga", "2g", 0, 0.5, 0.8868]], "relaxed_in": "r²SCAN", "starting_structure": "a calculated one from the Alexandria database"}, "ground_state": {"method": "r²SCAN", "program": "our DFT code", "energy_above_hull_meV_per_atom": 39, "magnetic_order": "none"}, "notes_on_the_results": {"notes": ["Within 1.5 eV of the Fermi level the density of states, per eV and atom and averaged over about 0.1 eV, is highest (0.56) at +0.60 eV. Within 1.5 eV of the Fermi level it is lowest (0.23) at −1.10 eV."]}, "run_times": {"this_property": ["Our DFT code, r²SCAN single point with density of states, 2 runs (10 atoms, 256 k-points, 1,575-point k-mesh for the density of states): 34 to 37 s each on 16 vCPUs (AMD EPYC).", "Of these, the runs added for the analysis of the shells (methods run: r²SCAN) used 9.9 vCPU-minutes.", "Of these, the runs added for the analysis of the Fermi level (methods run: r²SCAN) used 9.1 vCPU-minutes.", "A calculation may also rest on runs that weren't added for it."]}}